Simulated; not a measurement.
{"material": "amorphous Ge₀.₆Al₀.₄O₁.₃₁N₀.₃₃ on 4H-SiC", "family": "amorphous insulators on GaN and silicon carbide", "design": {"channel": "4H-SiC", "host": "Ge", "guest": "Al", "share": 0.4, "nitrogen": 0.2}, "what": "one cell of amorphous Ge₀.₆Al₀.₄O₁.₃₁N₀.₃₃", "formula": "Al18Ge27N14O60", "method": "Quenched from the melt with the learned potential PET-MAD, which also gave the vibrations, and relaxed with its cell in r²SCAN (our DFT code). The gap with vibrations is from one snapshot, so its difference from the gap at rest is noisy. A gap is at Γ. It passes over one filled level for every 20 anions, and up to as many empty ones that are spread over fewer than ten atoms. The optical permittivity is from r²SCAN in VASP.", "check_against_measurements": {"summary": "Barriers for holes were compared with 18 photoemission values from three groups, mostly of simple oxides on GaN. A change of insulator within one group's values was 0.63 eV off, against 1.03 eV for predicting no change, but among the metal oxides alone it was hardly better than predicting no change. Barriers for electrons failed the same check (1.6 eV off, no better than no change), and oxynitrides, the interface's own dipole and the other properties are unchecked.", "properties": {"barrier for holes": {"bar": "missed, with an error in a change of 0.63 eV, where 0.5 was allowed and predicting no change gives 1.03", "least_change_taken_as_resolved": "0.65 eV"}}, "failed": {"barrier for electrons": "an error in a change of 1.63 eV, against a bar of 0.50 and 1.60 for predicting no change"}}, "known_limit": "Against 12 measured cases on GaN and SiC, ten of this method's conduction edges were within about 0.8 eV, as often high as low. MgO's was about 3 eV too low, and that of an oxide of Al and Ti 1.5 eV too high. So a change in the barrier for electrons between insulators was no better than predicting none.", "caveats": ["By our own rule, a cell is partly crystallised if its cations' strongest Bragg peak is over half a perfect crystal's. Glassy ones have 0.15 to 0.4 of it, and some lie between.", "The hybrid's gaps of these glasses can miss those of real films by about 2 eV either way. Silica's is 9.9 eV against a measured 8.9 (Afanas'ev and Stesmans, 2000), and MgO's barriers on GaN are 2.3 eV for holes and 0.1 for electrons, against a measured 1.2 and 2.8 (Supardan and colleagues, 2019)."], "quench_ps": 14.7, "partly_crystallised": false, "density_g_cm3": 3.658, "optical_permittivity_zz": 2.967, "gap_ev": {"r2scan": 3.17, "hse06": 4.217, "dielectric_dependent_pbe0": 5.802, "dielectric_dependent_pbe0_with_vibrations": 5.593}, "cations": {"Al": {"anions_around": 4.333, "median_bond_angstrom": 1.808}, "Ge": {"anions_around": 4.185, "median_bond_angstrom": 1.8}}, "largest_force_left_ev_angstrom": 0.054, "structure_from_learned_potential": {"lattice_angstrom": [[11.771, 0.0, 0.0], [0.0, 11.771, 0.0], [0.0, 0.0, 11.771]], "sites_fractional": [["O", 0.1244, 0.3144, 0.6054], ["Al", 0.5832, 0.8873, 0.5807], ["O", 0.4391, 0.2089, 0.0458], ["O", 0.3721, 0.7618, 0.1814], ["Al", 0.9005, 0.7414, 0.9221], ["O", 0.7794, 0.4836, 0.1471], ["Al", 0.5003, 0.2879, 0.9317], ["O", 0.8246, 0.7569, 0.046], ["O", 0.8202, 0.1655, 0.2232], ["Al", 0.1896, 0.6155, 0.6927], ["O", 0.057, 0.4203, 0.8762], ["O", 0.3373, 0.1796, 0.5905], ["N", 0.8087, 0.4482, 0.6847], ["O", 0.8918, 0.6066, 0.866], ["O", 0.5079, 0.5814, 0.1429], ["O", 0.6094, 0.461, 0.3091], ["O", 0.9239, 0.0221, 0.3939], ["O", 0.3855, 0.37, 0.6871], ["Ge", 0.9437, 0.3202, 0.8976], ["Ge", 0.7222, 0.366, 0.7845], ["O", 0.2204, 0.7367, 0.7976], ["O", 0.6768, 0.0615, 0.3835], ["O", 0.7889, 0.1167, 0.5641], ["O", 0.0754, 0.9394, 0.8117], ["O", 0.2901, 0.1636, 0.1737], ["Al", 0.7251, 0.9029, 0.8327], ["Ge", 0.3254, 0.2953, 0.1027], ["O", 0.2342, 0.8699, 0.9997], ["Al", 0.2146, 0.1367, 0.305], ["Al", 0.2581, 0.7138, 0.2805], ["O", 0.5765, 0.3923, 0.8327], ["Ge", 0.3604, 0.2772, 0.4806], ["O", 0.6753, 0.6855, 0.2803], ["Al", 0.708, 0.0729, 0.2332], ["Ge", 0.5247, 0.1009, 0.3761], ["O", 0.5901, 0.7728, 0.0777], ["N", 0.076, 0.1445, 0.2197], ["Ge", 0.4193, 0.4572, 0.8024], ["O", 0.5009, 0.9776, 0.4882], ["Ge", 0.6841, 0.8295, 0.328], ["O", 0.833, 0.04, 0.7917], ["N", 0.3896, 0.3802, 0.2118], ["O", 0.6317, 0.7851, 0.836], ["Ge", 0.8517, 0.7732, 0.5437], ["O", 0.806, 0.659, 0.6331], ["Ge", 0.404, 0.9097, 0.3797], ["O", 0.4189, 0.7542, 0.9495], ["Ge", 0.7364, 0.1026, 0.6963], ["N", 0.231, 0.2928, 0.383], ["Ge", 0.5724, 0.6947, 0.9343], ["Ge", 0.1123, 0.6822, 0.0777], ["O", 0.977, 0.3535, 0.2045], ["O", 0.4984, 0.2337, 0.4342], ["O", 0.2457, 0.5706, 0.305], ["N", 0.7253, 0.8542, 0.4793], ["Ge", 0.3665, 0.8501, 0.0571], ["Ge", 0.3859, 0.7046, 0.5058], ["O", 0.8663, 0.8397, 0.813], ["O", 0.4588, 0.6009, 0.8363], ["O", 0.1655, 0.0543, 0.4221], ["O", 0.4677, 0.6286, 0.4018], ["O", 0.6528, 0.9664, 0.6969], ["Ge", 0.0857, 0.2071, 0.7032], ["Ge", 0.0907, 0.3302, 0.4602], ["O", 0.4534, 0.1882, 0.8237], ["N", 0.3856, 0.0454, 0.314], ["O", 0.593, 0.3717, 0.0624], ["Ge", 0.5227, 0.4408, 0.1779], ["O", 0.1379, 0.7538, 0.201], ["O", 0.9793, 0.2227, 0.0036], ["Al", 0.2982, 0.4383, 0.3251], ["Ge", 0.7217, 0.8561, 0.0769], ["Al", 0.7432, 0.5486, 0.2912], ["N", 0.7991, 0.3679, 0.9183], ["N", 0.9832, 0.2233, 0.4364], ["O", 0.9533, 0.7124, 0.46], ["O", 0.9579, 0.2458, 0.7706], ["O", 0.0447, 0.7639, 0.9664], ["O", 0.9037, 0.5853, 0.2741], ["Al", 0.7362, 0.5273, 0.5729], ["Ge", 0.9061, 0.5635, 0.7298], ["O", 0.6598, 0.5804, 0.9539], ["Al", 0.522, 0.7105, 0.2116], ["Ge", 0.3471, 0.2287, 0.7331], ["O", 0.4893, 0.7752, 0.5896], ["N", 0.1839, 0.3429, 0.0676], ["O", 0.7979, 0.5285, 0.4371], ["Ge", 0.9327, 0.4894, 0.1652], ["O", 0.4419, 0.9705, 0.0753], ["N", 0.0308, 0.5502, 0.0721], ["O", 0.6794, 0.2262, 0.7449], ["O", 0.903, 0.9025, 0.5987], ["N", 0.2301, 0.6004, 0.0057], ["O", 0.3914, 0.4241, 0.4502], ["O", 0.3859, 0.3889, 0.9323], ["N", 0.7376, 0.9193, 0.216], ["Al", 0.9471, 0.5707, 0.4167], ["Al", 0.7927, 0.0067, 0.4696], ["Al", 0.1476, 0.8404, 0.8853], ["Ge", 0.0648, 0.2571, 0.119], ["N", 0.0367, 0.0731, 0.641], ["O", 0.0496, 0.4692, 0.4377], ["O", 0.5314, 0.8374, 0.3103], ["O", 0.2847, 0.6313, 0.5826], ["N", 0.3069, 0.7998, 0.4095], ["O", 0.0421, 0.5929, 0.6768], ["O", 0.2094, 0.2029, 0.7888], ["Al", 0.71, 0.4567, 0.0129], ["Al", 0.4292, 0.0931, 0.1543], ["O", 0.7112, 0.9582, 0.9719], ["O", 0.5966, 0.4987, 0.5622], ["Al", 0.5245, 0.4954, 0.4375], ["Ge", 0.945, 0.1588, 0.2988], ["Ge", 0.1407, 0.471, 0.9909], ["Ge", 0.9552, 0.9631, 0.7324], ["Ge", 0.3154, 0.6495, 0.8859], ["Ge", 0.0379, 0.0828, 0.4897], ["O", 0.2695, 0.5292, 0.7925], ["O", 0.5672, 0.1254, 0.2198]]}, "structure_after_r2scan": {"lattice_angstrom": [[11.409, 0.074, -0.022], [0.074, 11.918, 0.01], [-0.022, 0.01, 12.03]], "sites_fractional": [["O", 0.1222, 0.3072, 0.6055], ["Al", 0.5779, 0.8891, 0.578], ["O", 0.4411, 0.2115, 0.0459], ["O", 0.3698, 0.763, 0.1791], ["Al", 0.8977, 0.7419, 0.9167], ["O", 0.7775, 0.4874, 0.1476], ["Al", 0.4994, 0.2921, 0.9341], ["O", 0.8286, 0.7597, 0.042], ["O", 0.8189, 0.1652, 0.2273], ["Al", 0.1913, 0.6221, 0.6943], ["O", 0.0625, 0.4163, 0.8788], ["O", 0.3501, 0.1849, 0.5933], ["N", 0.8104, 0.4509, 0.6868], ["O", 0.8897, 0.6089, 0.8633], ["O", 0.5089, 0.5842, 0.1462], ["O", 0.6115, 0.4638, 0.3111], ["O", 0.9265, 0.0205, 0.3974], ["O", 0.3869, 0.3732, 0.6911], ["Ge", 0.9484, 0.3171, 0.9016], ["Ge", 0.7251, 0.3671, 0.784], ["O", 0.2226, 0.7394, 0.7992], ["O", 0.6761, 0.0528, 0.3789], ["O", 0.7786, 0.1103, 0.5615], ["O", 0.0763, 0.9421, 0.8117], ["O", 0.2939, 0.1693, 0.1786], ["Al", 0.7222, 0.9069, 0.8324], ["Ge", 0.3288, 0.2974, 0.1092], ["O", 0.2314, 0.8752, 0.0001], ["Al", 0.2207, 0.1341, 0.3083], ["Al", 0.2544, 0.7103, 0.2765], ["O", 0.5773, 0.3947, 0.8356], ["Ge", 0.3634, 0.2773, 0.4809], ["O", 0.6786, 0.6883, 0.2781], ["Al", 0.7092, 0.069, 0.233], ["Ge", 0.5208, 0.0952, 0.3709], ["O", 0.591, 0.7746, 0.0767], ["N", 0.0781, 0.1439, 0.2242], ["Ge", 0.4201, 0.4595, 0.8044], ["O", 0.4946, 0.9748, 0.4822], ["Ge", 0.6863, 0.8309, 0.3253], ["O", 0.8261, 0.0376, 0.787], ["N", 0.3914, 0.3826, 0.2152], ["O", 0.6323, 0.7872, 0.8391], ["Ge", 0.853, 0.7708, 0.5431], ["O", 0.8038, 0.6594, 0.6311], ["Ge", 0.3975, 0.9068, 0.3756], ["O", 0.4176, 0.7533, 0.9524], ["Ge", 0.7283, 0.103, 0.6926], ["N", 0.2314, 0.291, 0.3853], ["Ge", 0.5739, 0.6966, 0.9349], ["Ge", 0.1088, 0.6791, 0.0727], ["O", 0.9768, 0.3537, 0.2061], ["O", 0.4992, 0.2275, 0.427], ["O", 0.2438, 0.5692, 0.3043], ["N", 0.7255, 0.8525, 0.476], ["Ge", 0.3662, 0.8504, 0.0575], ["Ge", 0.3828, 0.7059, 0.5034], ["O", 0.8658, 0.8404, 0.8094], ["O", 0.4626, 0.6019, 0.8388], ["O", 0.1706, 0.0575, 0.4269], ["O", 0.4696, 0.6289, 0.407], ["O", 0.6425, 0.9678, 0.6946], ["Ge", 0.0848, 0.2032, 0.7036], ["Ge", 0.0889, 0.3256, 0.463], ["O", 0.459, 0.1921, 0.8275], ["N", 0.3791, 0.0406, 0.3095], ["O", 0.5915, 0.3776, 0.0628], ["Ge", 0.5254, 0.4454, 0.1803], ["O", 0.132, 0.7491, 0.1945], ["O", 0.9795, 0.2219, 0.0088], ["Al", 0.2951, 0.4367, 0.3273], ["Ge", 0.724, 0.8593, 0.0751], ["Al", 0.7445, 0.5507, 0.2932], ["N", 0.7999, 0.3682, 0.9178], ["N", 0.9787, 0.221, 0.4386], ["O", 0.9572, 0.71, 0.46], ["O", 0.9583, 0.2415, 0.7778], ["O", 0.0457, 0.7608, 0.9607], ["O", 0.9082, 0.5795, 0.2778], ["Al", 0.7364, 0.5267, 0.5737], ["Ge", 0.9047, 0.566, 0.7305], ["O", 0.6638, 0.5835, 0.9564], ["Al", 0.5254, 0.7141, 0.2062], ["Ge", 0.3533, 0.2328, 0.7333], ["O", 0.4854, 0.7775, 0.5872], ["N", 0.1838, 0.342, 0.0719], ["O", 0.7971, 0.5336, 0.4395], ["Ge", 0.9342, 0.4888, 0.1666], ["O", 0.442, 0.9702, 0.0749], ["N", 0.0281, 0.5479, 0.0696], ["O", 0.6817, 0.2321, 0.7359], ["O", 0.9051, 0.8979, 0.5987], ["N", 0.2315, 0.5979, 0.0038], ["O", 0.3925, 0.4223, 0.4497], ["O", 0.3812, 0.3924, 0.9306], ["N", 0.7404, 0.918, 0.213], ["Al", 0.9508, 0.5698, 0.4184], ["Al", 0.792, 0.0022, 0.4699], ["Al", 0.1482, 0.8424, 0.8855], ["Ge", 0.0646, 0.255, 0.1244], ["N", 0.0324, 0.0728, 0.6413], ["O", 0.0519, 0.4649, 0.4425], ["O", 0.5294, 0.8374, 0.3063], ["O", 0.2805, 0.6364, 0.5814], ["N", 0.3007, 0.7961, 0.4036], ["O", 0.0417, 0.5977, 0.6767], ["O", 0.2132, 0.1995, 0.7856], ["Al", 0.7114, 0.4588, 0.0126], ["Al", 0.4286, 0.0927, 0.1497], ["O", 0.7109, 0.9592, 0.9706], ["O", 0.5946, 0.4933, 0.5633], ["Al", 0.5256, 0.4964, 0.4387], ["Ge", 0.9454, 0.1559, 0.304], ["Ge", 0.1436, 0.4681, 0.9931], ["Ge", 0.954, 0.961, 0.7298], ["Ge", 0.3157, 0.6488, 0.8866], ["Ge", 0.039, 0.0828, 0.4933], ["O", 0.2701, 0.5339, 0.7902], ["O", 0.565, 0.1222, 0.2193]]}, "run_times": ["r²SCAN and HSE06 on the channel's crystal in our DFT code (8 atoms): 8 s on 16 vCPUs (Intel Xeon).", "melt, quench and vibrations of the glass with PET-MAD, 6 runs (119 atoms): 2,184 to 2,567 s each on 4 vCPUs (AMD EPYC).", "r²SCAN relaxation of the glass in our DFT code, 6 runs (119 atoms): 237 to 521 s each on 16 vCPUs (Intel Xeon).", "levels of the glass in our DFT code, once with HSE06 and twice with dielectric-dependent PBE0, 6 runs (119 atoms): 256 to 928 s each on 16 vCPUs (AMD EPYC, Intel Xeon).", "melt and quench of the insulator on the channel with PET-MAD, 10 runs (292 atoms): 1,100 to 2,291 s each on 16 vCPUs (AMD EPYC).", "r²SCAN relaxation of the stack in our DFT code, 10 runs (388 atoms): 215 to 598 s each on 16 vCPUs (AMD EPYC, Intel Xeon)."]}